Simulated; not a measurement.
{"formula": "Ca4Pd2Au3", "space_group": "P-3m1", "property": "orbital make-up of the electronic states", "method": {"name": "r²SCAN, with Löwdin's projections of the states", "program": "our DFT code", "known_error": "In our tests on 61 crystals, our DFT code and VASP agreed within 0.05 eV on a centre and 1 point on a share nine times in ten, but another choice of orbitals often changes a share by 10 to 60% of itself, and typically moves a centre by 0.1 eV, or by 0.3 for an early metal's d and 0.7 for a metal's p."}, "notes": ["Our DFT code projects the states on free atoms' orbitals, made orthogonal by Löwdin's method, and our own script averages over energy, so counts and shares are approximate.", "A shell's centre is the mean energy of the middle 80% of its filled states, over all its element's atoms, and its marks are the means around their 10% and 90% points. Its count includes its share of the bonds, so a formally empty shell has one too.", "Energies are from the Fermi level, and states are counted down to −12 eV. A shell may have gaps between its marks, so its centre is a mean and needn't be a level. Weight in a distant band can pull a mark far out, and the centre too.", "Densities of states are of both spins, and are converged to about 5%, except beside narrow peaks and in dips. Those at the Fermi level are averaged over about 0.1 eV, so beside a steep edge they take in its tail.", "The empty d shell of Ca is projected on for the shares, and not for the counts.", "The d shell of Ca is wide enough to take in part of the neighbours' states, so its weight at the Fermi level can be too high.", "These states are calculated without spin–orbit coupling, which would split Au 5d."], "caution": "Some of these results are doubtful; see the notes after them.", "values": {"filled_shells": {"Pd 4d": {"electrons_per_atom": 9.7, "centre_eV": -2.71, "lower_mark_eV": -3.7, "upper_mark_eV": -2.2}, "Au 5d": {"electrons_per_atom": 9.8, "centre_eV": -4.63, "lower_mark_eV": -5.4, "upper_mark_eV": -3.1}}, "states_at_the_fermi_level_per_eV_per_atom": 0.36, "mean_states_per_eV_per_atom_in_ranges_from_the_fermi_level": {"−1.5 to 0 eV": 0.32, "−0.3 to 0 eV": 0.29, "0 to 0.3 eV": 0.43, "0 to 1.5 eV": 0.49}, "shares_at_the_fermi_level_percent": {"Ca 3d": 40, "Pd 4d": 5, "Au 5d": 4, "the rest": 51}, "states_at_the_fermi_level_per_eV_per_atom_of_its_element": {"Ca 3d": 0.32, "Pd 4d": 0.081, "Au 5d": 0.042}}, "structure": {"cell": {"a": 4.877, "c": 9.62}, "sites": [["Ca", "2c", 0, 0, 0.3322], ["Ca", "2d", "1/3", "2/3", 0.1133], ["Pd", "2d", "1/3", "2/3", 0.7938], ["Au", "1a", 0, 0, 0], ["Au", "2d", "1/3", "2/3", 0.4969]], "relaxed_in": "r²SCAN", "starting_structure": "a calculated one from the Alexandria database"}, "ground_state": {"method": "r²SCAN", "program": "our DFT code", "energy_above_hull_meV_per_atom": 113, "magnetic_order": "none"}, "notes_on_the_results": {"notes": ["Within 1.5 eV of the Fermi level the density of states, per eV and atom and averaged over about 0.1 eV, is highest (0.69) at +0.75 eV. It stays above half of that from −0.03 to +0.97 eV. Within 1.5 eV of the Fermi level it is lowest (0.23) at −1.45 eV.", "The rest of the states lies in shells that aren't named, such as most elements' outer s, or in no orbital, as between the atoms. At the Fermi level it is so large that the named shells are a poor description. Most metals' empty p shells aren't projected on, so their neighbours' counts and shares take in part of that weight."]}, "run_times": {"this_property": ["Our DFT code, r²SCAN single point with density of states, 2 runs (9 atoms, 324 k-points, 1,792-point k-mesh for the density of states): 14 to 15 s each on 16 vCPUs (AMD EPYC).", "Of these, the runs added for the analysis of the shells (methods run: r²SCAN) used 4.0 vCPU-minutes.", "Of these, the runs added for the analysis of the Fermi level (methods run: r²SCAN) used 3.7 vCPU-minutes.", "A calculation may also rest on runs that weren't added for it."]}}